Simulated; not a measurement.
{"formula": "Ga4SnSb2Se", "space_group": "I-42m", "property": "surface energy and band edges", "of": {"face": "(1 0 1)", "terminations": ["Ga, with Se at 0.68 Å beneath it as cut", "Sb, with Ga at 0.64 Å and Sn at 1.35 Å beneath it as cut"]}, "method": {"name": "r²SCAN+rVV10 on a slab, with HSE06 for the band edges that are marked so", "program": "dft", "known_error": "In our tests on ten faces, ionisation energies were on average 0.4 eV off in HSE06 and 0.8 in r²SCAN, and up to 1.1 and 1.7 too low (MgO), and seven faces' affinities 0.3 and 0.4 eV off on average, and up to 0.9 and 1.2; the surface energy is untested."}, "notes": ["The cut breaks 4.9 Ga–Sb (2.63 Å), 2.5 Ga–Se (2.57 Å) and 2.5 Ga–Sn (2.61 Å) bonds per nm², for the two new faces together.", "The slab's two sides differ, so its energy and stress are their means, and any pair of numbers is in the order of the terminations.", "The slab is bare and stoichiometric. A learned potential (PET-OMat) chose its cut and starting positions, from which r²SCAN+rVV10 relaxed it, with its middle held. A reconstruction may have been missed.", "The remaining notes are on the crystal's structure and ground state.", "The ground state's two gaps alone don't show whether spin–orbit coupling has inverted the bands.", "With spin–orbit coupling a gap in r²SCAN+rVV10 is usually too narrow, unless the bands are inverted, so it needn't be nearer the real one than the gap without."], "caution": "Some of these results are doubtful; see the notes after them.", "values": {"mean_surface_energy_J_per_m2": 0.72, "ionisation_energy_eV": [4.51, 4.72], "electron_affinity_eV": [4.16, 4.37], "ionisation_energy_hse06_eV": [4.6, 4.81], "electron_affinity_hse06_eV": [3.92, 4.14], "mean_tensile_surface_stress_averaged_over_directions_N_per_m": 1.2, "outer_atoms_move_out_from_slab_middle_A": [{"Ga": -0.59}, {"Sb": -0.02}]}, "structure": {"cell": {"a": 6.032, "c": 12.081}, "sites": [["Ga", "8i", 0.2473, 0.2473, 0.3778], ["Sn", "2a", 0, 0, 0], ["Sb", "4d", 0, 0.5, 0.25], ["Se", "2b", 0, 0, 0.5]], "relaxed_in": "r²SCAN+rVV10", "starting_structure": "a calculated one from the Alexandria database", "slab": {"atoms": 32, "thickness_A": 21.6, "surface_cell": {"a": 6.03, "b": 7.39, "gamma": 114.1}}}, "ground_state": {"method": "r²SCAN+rVV10", "program": "dft", "energy_above_hull_meV_per_atom": 47, "magnetic_order": "none"}, "notes_on_the_results": {"notes": ["Relaxing moves Ga atoms by up to 1.4 Å, so the values are of a face that has rearranged, and may no longer end as it was cut.", "The values leave out spin–orbit coupling, which takes the crystal's gap from 0.35 to 0.23 eV, and can move both band edges. If it inverts the bands, the real face may have states that cross the gap.", "Another cut of this face gives 0.79 J/m².", "Another cut of this face gives 0.74 J/m², as the mean of its two sides.", "The remaining notes are on the crystal's structure and ground state.", "In r²SCAN+rVV10, a gap as narrow as this crystal's is often half the real one, or less."]}, "run_times": {"this_property": ["The learned potential PET-OMat, first guess at the structure, which DFT may not use (8 atoms): 7 s on 4 vCPUs (AMD EPYC).", "The learned potential PET-OMat, screening and relaxations of candidate slabs, 3 runs (at most 128 atoms): from 63 s (1 face) to 4.8 min (13 faces) on 16 vCPUs, summing to 7.9 min.", "r²SCAN+rVV10 single point, 32 runs: from 13 s (24 atoms, 9 k-points, cell with vacuum) to 4.5 min (64 atoms, 40 k-points, cell with vacuum) on 16 vCPUs (AMD EPYC), summing to 27 min.", "r²SCAN+rVV10 single point, 3 runs: from 21 s (8 atoms, 150 k-points) to 45 s (16 atoms, 105 k-points) on 4 vCPUs (AMD EPYC), summing to 95 s.", "r²SCAN+rVV10 single point, 3 runs: from 7 s (8 atoms, 128 k-points) to 53 s (16 atoms, 96 k-points) on 4 vCPUs, summing to 86 s.", "r²SCAN+rVV10 relaxation in a fixed cell, 12 runs (cell with vacuum): from 30 s (24 atoms, 16 k-points, 6 steps) to 1.8 min (64 atoms, 8 k-points, 7 steps) on 16 vCPUs (AMD EPYC), summing to 12 min.", "r²SCAN+rVV10 single point with band energies, 6 runs (cell with vacuum): from 50 s (32 atoms, 20 k-points, bands at 20 k-points) to 2.8 min (64 atoms, 12 k-points, bands at 17 k-points) on 16 vCPUs (AMD EPYC), summing to 10 min.", "r²SCAN+rVV10 single point with band energies, 2 runs (8 atoms, bands at 1 k-point): 9 s (75 k-points) and 12 s (5×5×5 k-mesh) on 4 vCPUs (AMD EPYC).", "HSE06 single point with band energies (8 atoms, 75 k-points, bands at 2 k-points): 27 s on 16 vCPUs (AMD EPYC).", "HSE06 single point, 6 runs (cell with vacuum): from 61 s (24 atoms, 9 k-points) to 4.8 min (48 atoms, 6 k-points) on 16 vCPUs (AMD EPYC), summing to 16 min.", "Together these used 20 vCPU-hours.", "These runs were for 8 cuts of its faces together."]}}